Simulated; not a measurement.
{"formula": "YNi5Sb3", "space_group": "Cmcm", "property": "relaxed structure and formation energy", "method": {"name": "r²SCAN", "program": "dft", "known_error": "On compounds other than oxides and halides in our tests, it missed measured formation enthalpies by 0.06 eV per atom and volumes by 1.6% on average. Its competing phases and elements may have used any of our builds. Put on one zero, their energies agreed within 0.13 meV per atom in nine of ten, but about one magnetic run in fifty ended in another state."}, "notes": ["The values with spin–orbit coupling rest on a further run, with no atom moved. All the others leave it out.", "The hull is built from a list of measured and predicted phases of these elements, in the same method. Most of those were relaxed by a learned potential and then loosely by DFT, which in a few left the potential's cell as it was.", "In our tests the cohesive energies of 22 transition metals missed by 0.4 eV per atom on average, and a compound carries its elements' errors in proportion.", "The states at the Fermi level are averaged over about 0.1 eV.", "A label such as Ni1 counts that element's sites, in the structure's order.", "The formation energy is relative to hcp Y (ferromagnetic in r²SCAN, unlike the real metal; the moments lower that metal by about 40 meV per Y atom), ferromagnetic fcc Ni and rhombohedral Sb.", "Our list of phases has no other structure of this formula, so none was compared."], "caution": "Some of these results are doubtful; see the notes after them.", "structure": {"cell": {"a": 4.231, "b": 13.941, "c": 10.183}, "sites": [["Y", "4c", 0, 0.2621, 0.25], ["Ni", "4a", 0, 0, 0], ["Ni", "8f", 0, 0.1796, 0.5381], ["Ni", "8f", 0, 0.4606, 0.1217], ["Sb", "4c", 0, 0.9269, 0.25], ["Sb", "8f", 0, 0.3605, 0.5819]], "relaxed_in": "r²SCAN", "before_relaxation": {"source": "a guess, made by putting other elements into a known structure and scaling its cell", "space_group": "Cmcm", "cell": {"a": 3.942, "b": 12.584, "c": 12.352}, "sites": [["Y", "4c", 0, 0.1661, 0.25], ["Ni", "4a", 0, 0, 0], ["Ni", "8f", 0, 0.1929, 0.5685], ["Ni", "8f", 0, 0.4535, 0.1458], ["Sb", "4c", 0, 0.8895, 0.25], ["Sb", "8f", 0, 0.3789, 0.5373]]}}, "values": {"formation_energy_eV_per_atom": -0.365, "energy_above_hull_meV_per_atom": 79, "cohesive_energy_eV_per_atom": 4.26, "band_gap_eV": 0.0, "states_at_fermi_level_per_eV_per_atom": 0.57, "unenhanced_sommerfeld_coefficient_mJ_per_K2_per_mol_of_atoms": 1.33, "density_g_per_cm3": 8.27, "volume_Å3_per_atom": 16.68, "magnetic_order": "none", "formation_energy_with_spin_orbit_eV_per_atom": -0.361, "band_gap_with_spin_orbit_eV": 0.0, "states_at_fermi_level_with_spin_orbit_per_eV_per_atom": 0.57, "dimensions_of_bonding": 3, "is_polar": false, "nearest_neighbours_Å": {"Ni–Sb": 2.5, "Ni–Ni": 2.51, "Y–Ni": 3.06}, "neighbours": {"Y": "8 Ni (2 at 3.06, 4 at 3.13 and 2 at 3.15 Å) and 6 Sb (2 at 3.12 and 4 at 3.21 Å) [2 more Sb at 3.65 Å]", "Ni1": "6 Ni (4 at 2.51 and 2 at 2.53 Å) and 6 Sb (2 at 2.74 and 4 at 2.99 Å)", "Ni2": "4 Sb (2 at 2.51, 1 at 2.56 and 1 at 2.62 Å), 5 Ni (1 at 2.53, 2 at 2.99 and 2 at 3.00 Å) and 3 Y (2 at 3.13 and 1 at 3.15 Å)", "Ni3": "4 Sb (1 at 2.50 and 3 at 2.53 Å), 6 Ni at 2.51 to 3.00 Å and 1 Y at 3.06 Å", "Sb1": "8 Ni (4 at 2.53, 2 at 2.62 and 2 at 2.74 Å) and 2 Y at 3.12 Å", "Sb2": "7 Ni (5 at 2.50 to 2.56 and 2 at 2.99 Å) and 2 Y at 3.21 Å [1 more Y at 3.65 Å]"}, "shortest_distances_of_other_pairs_Å": {"Sb–Sb": 3.42}, "lowest_mixture_of_other_formulas": [{"formula": "NiSb", "space_group": "P6_3/mmc", "share_of_atoms": 0.444, "formation_energy_eV_per_atom": -0.255, "structure_is_from": "the Materials Project"}, {"formula": "YNiSb", "space_group": "F-43m", "share_of_atoms": 0.333, "formation_energy_eV_per_atom": -0.99, "structure_is_from": "the Materials Project"}, {"formula": "Ni", "share_of_atoms": 0.222}], "energy_above_that_mixture_meV_per_atom": 79}, "notes_on_the_results": {"notes": ["DFT reaches this structure both by itself and after a learned potential has taken the relaxation's first steps. No distortion of lower symmetry was looked for, except any that an order of spins or orbitals brings, so the crystal may be unstable against one.", "The crystal's relaxation moved far from the starting structure.", "No lower state came from starting with parallel or opposed spins."]}, "run_times": {"relaxation_and_ground_state": ["The learned potential PET-OMat, first guess at the structure, which DFT may not use (18 atoms): 20 s on 4 vCPUs (Intel Xeon).", "r²SCAN single point, 4 runs (18 atoms): from 26 s (144 k-points, light settings) to 50 s (48 k-points, spin-polarised) on 4 vCPUs (Intel Xeon), summing to 2.5 min.", "r²SCAN single point, 9 runs: from 10 s (18 atoms, 120 k-points, spin-polarised, light settings) to 88 s (36 atoms, 72 k-points, spin-polarised, light settings) on 16 vCPUs, summing to 6.2 min.", "r²SCAN relaxation, 3 runs (18 atoms): from 15 s (80 k-points, 11 steps) to 39 s (144 k-points, 6 steps) on 16 vCPUs, summing to 75 s.", "r²SCAN single point with band energies (18 atoms, 162 k-points, bands at 160 k-points): 48 s on 16 vCPUs (Intel Xeon).", "r²SCAN single point with density of states (18 atoms, 81 k-points, 648-point k-mesh for the density of states): 11 s on 16 vCPUs (AMD EPYC).", "r²SCAN+SOC single point with density of states (18 atoms, 81 k-points, 648-point k-mesh for the density of states): 1.7 min on 16 vCPUs (Intel Xeon).", "Together these used 2.9 vCPU-hours."]}}